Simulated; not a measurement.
{"formula": "Cu2TiTe3", "space_group": "C2/m", "property": "surface energy and work function", "of": {"face": "(2 0 -1)", "termination": "Te, with Te at 0.34 Å and Ti at 0.67 Å beneath it as cut"}, "method": {"name": "r²SCAN on a slab", "program": "dft", "known_error": "In our r²SCAN tests, work functions were 0.2 eV too low on average and up to 0.7 (37 faces of 16 crystals), and five elements' mean surface energies within 21% of measurement; compounds' are untested."}, "notes": ["The surface stress is rough: in our test on one face of a metal, it went from 0.8 to 1.9 N/m with the mesh and the thickness.", "The cut breaks 4.3 Ti–Te (3.06 Å) bonds per nm², for the two new faces together.", "The slab is bare and stoichiometric. A learned potential (PET-OMat) chose its cut and starting positions, from which r²SCAN relaxed it. A reconstruction may have been missed, and no other thickness was tried.", "The values leave out spin–orbit coupling.", "The remaining notes are on the crystal's structure and ground state.", "r²SCAN puts Cu's and Ag's filled d levels too high, so such a compound's gap is typically 0.6 to 1.1 eV too narrow, and can close."], "caution": "Some of these results are doubtful; see the notes after them.", "values": {"surface_energy_J_per_m2": 0.13, "work_function_eV": null, "tensile_surface_stress_averaged_over_directions_N_per_m": 0.5, "outer_atoms_move_out_from_slab_middle_A": {"Te": 0.02}}, "structure": {"cell": {"a": 19.987, "b": 4.003, "c": 7.179, "beta": 97.69}, "sites": [["Cu", "4i", 0.0456, 0, 0.1521], ["Cu", "4i", 0.2852, 0, 0.575], ["Ti", "4i", 0.3537, 0, 0.9393], ["Te", "4i", 0.0859, 0, 0.8317], ["Te", "4i", 0.2481, 0, 0.2117], ["Te", "4i", 0.4158, 0, 0.6369]], "relaxed_in": "r²SCAN", "starting_structure": "a measured one from the Crystallography Open Database", "slab": {"atoms": 24, "thickness_A": 12.4, "surface_cell": {"a": 4.0, "b": 11.67, "gamma": 80.1}}}, "ground_state": {"method": "r²SCAN", "program": "dft", "energy_above_hull_meV_per_atom": 0, "magnetic_order": "none"}, "notes_on_the_results": {"notes": ["The crystal has next to no gap, but the slab has one of 0.32 eV, and its Fermi level is taken at the middle of that. So its levels are unreliable, and aren't given as values.", "The surface energy is so low that long-range dispersion forces, which r²SCAN lacks, may add much to it.", "The atoms of so soft a crystal can stay where the learned potential left them, with forces under the limit, so the outer atoms' moves are unsure.", "The remaining notes are on the crystal's structure and ground state.", "Spin–orbit coupling takes the ground state's density of states at the Fermi level from 0.03 to 0.06 per eV per atom."]}, "run_times": {"this_property": ["The learned potential PET-OMat, first guess at the structure, which DFT may not use (12 atoms): 10 s on 4 vCPUs (AMD EPYC).", "The learned potential PET-OMat, screening and relaxations of candidate slabs, 3 runs (at most 112 atoms): from 45 s (1 face) to 4.8 min (14 faces) on 16 vCPUs (AMD EPYC), summing to 6.5 min.", "r²SCAN relaxation in a fixed cell, 3 runs (cell with vacuum, 6 steps): from 48 s (24 atoms, 54 k-points) to 2.6 min (72 atoms, 12 k-points) on 16 vCPUs (AMD EPYC), summing to 4.3 min.", "r²SCAN single point, 6 runs: from 45 s (24 atoms, 112 k-points, cell with vacuum) to 2.1 min (72 atoms, 24 k-points, cell with vacuum) on 16 vCPUs (AMD EPYC), summing to 7.1 min.", "r²SCAN single point with band energies, 2 runs (cell with vacuum): 72 s (24 atoms, 70 k-points, bands at 24 k-points) and 3.1 min (72 atoms, 24 k-points, bands at 11 k-points) on 16 vCPUs (AMD EPYC).", "Together these used 5.9 vCPU-hours.", "These runs were for 3 cuts of its faces together."]}}